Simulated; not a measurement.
{"formula": "HfZr2Ni4Bi4", "space_group": "I-42m", "property": "spin–orbit splittings at the band edges", "method": {"name": "r²SCAN with spin–orbit coupling", "program": "dft", "known_error": "In our tests on 11 semiconductors with no atom heavier than tellurium, r²SCAN's split-off energies were typically 5% under the measured ones (in Carrier and Wei, arXiv:cond-mat/0403409), while its gaps are usually too narrow, and its spin splittings have had only one test against measurement (Sakano et al., arXiv:1205.3005)."}, "notes": ["The bands, and so the gap, were made self-consistent with spin–orbit coupling, with no atom moved.", "Coordinates of k are in the reciprocal axes of the conventional cell.", "The remaining notes are on the crystal's structure and ground state.", "Without spin–orbit coupling, the gap in r²SCAN of a compound of Pb, Bi or Po can be far wider than the real one, as it is in PbTe and Bi₂Te₃."], "caution": "Some of these results are doubtful; see the notes after them.", "structure": {"cell": {"a": 6.195, "c": 12.219}, "sites": [["Hf", "2a", 0, 0, 0], ["Zr", "4d", 0, 0.5, 0.25], ["Ni", "8i", 0.2337, 0.2337, 0.1295], ["Bi", "4c", 0, 0.5, 0], ["Bi", "4e", 0, 0, 0.268]], "relaxed_in": "r²SCAN", "starting_structure": "a calculated one from the Open Quantum Materials Database"}, "values": {"r²SCAN_gap_without_the_coupling_eV": 0.5, "r²SCAN_gap_with_the_coupling_eV": 0.47, "valence_top_at": "near k = (0.52, 0.47, 0.01)", "conduction_bottom_at": "near k = (0.02, 0, 0.98)", "valence_spin_splitting_meV": 42, "valence_spin_splitting_coefficient_α_eV_Å": 0.57, "conduction_spin_splitting_meV": 11, "conduction_spin_splitting_coefficient_α_eV_Å": 0.35}, "ground_state": {"method": "r²SCAN", "program": "dft", "energy_above_hull_meV_per_atom": 0, "magnetic_order": "none"}, "notes_on_the_results": {"notes": ["In so narrow a gap the coupling may have inverted the bands, which this calculation doesn't check.", "Without the coupling, the conduction edge at the zone-boundary point k = (0, 0, 1) has three levels within 161 meV. With it, the second pair of levels there lies 119 meV higher than the first, and the third 194 meV higher. The closest fit to one threefold level has a split-off energy of 89 meV, with the reverse of the coupling's sign in p orbitals. That doesn't count as a value, since the fit misses one of the levels by 12 meV.", "Without the coupling, the valence edge isn't a threefold level that lies clear of the other bands, so it gets no split-off energy.", "Spins at the valence edge: the band's two branches lie 42 meV apart. The edge lies 0.038 Å⁻¹ from the zone-boundary point k = (0.5, 0.5, 0), where time reversal makes them meet, and 11 meV higher than the band there. Near that point they part by 2αk, with a linear coefficient α of 0.57 eV Å along [1 −1 0] and next to nothing across it. The spins keep mostly to one axis, along [1 1 0]. Their component along it makes up 100% of their squared length, with each direction of k weighted by its splitting squared. The points that are equivalent to it, or nearly, have other axes, and over them all the share is 50%. Rashba's pattern makes up 54% of the spins' squared length, with the same weights.", "Spins at the conduction edge: the band's two branches lie 11 meV apart. The edge lies 0.018 Å⁻¹ from the zone-boundary point k = (0, 0, 1), where time reversal makes them meet, and 1.8 meV lower than the band there. Near that point they part by 2αk, with a linear coefficient α of 0.35 eV Å across [0 0 1] and next to nothing along it. The spins turn the opposite way to k as k goes round the point, in Dresselhaus's pattern. Their component along any one axis makes up at most 50% of their squared length, with each direction of k weighted by its splitting squared. Rashba's pattern makes up 0% of the spins' squared length, with the same weights."]}, "run_times": {"this_property": ["r²SCAN+SOC single point with band energies (11 atoms, 75 k-points, with a search for the band edges over many further k-points): 59 s on 16 vCPUs (AMD EPYC)."]}}